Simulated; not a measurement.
{"formula": "Nb2V3Ir", "space_group": "P6_3/mmc", "property": "Mössbauer parameters", "of": {"nucleus": "193Ir"}, "method": {"name": "r²SCAN", "program": "dft", "known_error": "These runs use's own PAW data, which differ from the ground state's."}, "notes": ["Spin–orbit coupling is left out, which can move the gradients at and beside Ir. In our tests it moved some heavy elements' by next to nothing, and Bi's in Bi₂Se₃ by over half."], "values": {"sites": {"Ir": {"isomer_shift_mm_per_s": 2.29, "quadrupole_splitting_mm_per_s": -1.81, "Vzz_1e21_V_per_m2": -11.8, "asymmetry": 0, "Vzz_axis": "along c"}}}, "structure": {"cell": {"a": 5.01, "c": 8.39}, "sites": [["Nb", "4f", "1/3", "2/3", 0.0559], ["V", "6h", 0.8285, 0.657, 0.25], ["Ir", "2a", 0, 0, 0]], "relaxed_in": "r²SCAN", "starting_structure": "a guess, made by putting other elements into another crystal's structure, and relaxing or resizing it with learned potentials"}, "ground_state": {"method": "r²SCAN", "program": "dft", "energy_above_hull_meV_per_atom": 27, "magnetic_order": "none"}, "notes_on_the_results": {"notes": ["The parameters are for atoms at rest. Velocities are for the γ ray of 73 keV. The splitting has the sign of eQVzz, for the ground level's tabulated quadrupole moment Q of +751 mb (Stone, IAEA, INDC(NDS)-0833, 2021).", "By Löwdin's projections in the DFT code, Ir's d orbitals hold 7.84 electrons, and dxy + dx²−y² − (dxz + dyz)/2 − dz² is −0.06, with z along the axis of Vzz. These counts move charge from anions to cations, so they compare only between sites with like neighbours, and to about 0.03 electron. A positive imbalance makes Vzz more positive, but uneven p orbitals, which aren't counted, often outweigh it.", "The isomer shift is against Ir metal, from the density at the nucleus by a straight line that is fitted to the measured shifts of 7 sites. So few sites make the known error itself unsure, and five of them are complex ions, which we calculated in salts of our own choice."]}, "run_times": {"this_property": ["r²SCAN single point with electric field gradients (12 atoms, 1,352 k-points): 32 s on 4 vCPUs (Intel Xeon).", "r²SCAN single point with electric field gradients on a coarser k-mesh as a check (12 atoms, 600 k-points): 42 s on 4 vCPUs (Intel Xeon).", "r²SCAN single point (12 atoms, 600 k-points): 24 s on 4 vCPUs (AMD EPYC).", "Together these used 6.5 vCPU-minutes."]}}